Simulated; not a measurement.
{"formula": "CaLaMg2Ni", "space_group": "P4/mmm", "property": "relaxed structure and formation energy", "method": {"name": "r²SCAN", "program": "dft", "known_error": "On alloys and other crystals with few anions or none in our tests, it missed measured formation enthalpies by 0.05 eV per atom and volumes by 1.5% on average. Its competing phases and elements may have used any of our builds. Put on one zero, their energies agreed within 0.13 meV per atom in nine of ten, but about one magnetic run in fifty ended in another state."}, "notes": ["A learned potential took the relaxation's first steps, and DFT finished it. No distortion of lower symmetry was looked for, except any that an order of spins or orbitals brings, so the crystal may be unstable against one.", "The hull is built from a list of measured and predicted phases of these elements, in the same method. Most of those were relaxed by a learned potential and then loosely by DFT, which in a few left the potential's cell as it was.", "In our tests the cohesive energies of 22 transition metals missed by 0.4 eV per atom on average, and a compound carries its elements' errors in proportion.", "The states at the Fermi level are averaged over about 0.1 eV.", "Our list of phases has no other structure of this formula, so none was compared."], "structure": {"cell": {"a": 5.214, "c": 5.045}, "sites": [["Ca", "1a", 0, 0, 0], ["La", "1c", 0.5, 0.5, 0], ["Mg", "2e", 0, 0.5, 0.5], ["Ni", "1d", 0.5, 0.5, 0.5]], "relaxed_in": "r²SCAN", "before_relaxation": {"source": "a calculated one from the Alexandria database", "space_group": "P4/mmm", "cell": {"a": 5.213, "c": 5.092}, "sites": [["Ca", "1a", 0, 0, 0], ["La", "1c", 0.5, 0.5, 0], ["Mg", "2e", 0, 0.5, 0.5], ["Ni", "1d", 0.5, 0.5, 0.5]]}}, "values": {"formation_energy_eV_per_atom": -0.128, "energy_above_hull_meV_per_atom": 56, "cohesive_energy_eV_per_atom": 2.95, "band_gap_eV": 0.0, "states_at_fermi_level_per_eV_per_atom": 0.51, "unenhanced_sommerfeld_coefficient_mJ_per_K2_per_mol_of_atoms": 1.2, "density_g_per_cm3": 3.47, "volume_Å3_per_atom": 27.43, "magnetic_order": "none", "dimensions_of_bonding": 3, "is_polar": false, "nearest_neighbours_Å": {"La–Ni": 2.52, "Mg–Ni": 2.61, "Ca–Mg": 3.63}, "neighbours": {"Ca": "8 Mg at 3.63 Å and 4 La at 3.69 Å [cuboctahedron]", "La": "2 Ni at 2.52 Å (180° apart), 8 Mg at 3.63 Å and 4 Ca at 3.69 Å", "Mg": "2 Ni at 2.61 Å (180° apart), 4 Ca at 3.63 Å and 4 La at 3.63 Å", "Ni": "2 La at 2.52 Å and 4 Mg at 2.61 Å"}, "shortest_distances_of_other_pairs_Å": {"Mg–Mg": 3.69}, "lowest_mixture_of_other_formulas": [{"formula": "CaMg2", "space_group": "P6_3/mmc", "share_of_atoms": 0.6, "formation_energy_eV_per_atom": -0.131, "structure_is_from": "the Materials Project"}, {"formula": "LaNi", "space_group": "Cmcm", "share_of_atoms": 0.4, "formation_energy_eV_per_atom": -0.264, "structure_is_from": "the Materials Project"}], "energy_above_that_mixture_meV_per_atom": 56}, "notes_on_the_results": {"notes": ["The formation energy is relative to fcc Ca, double hcp La, hcp Mg and ferromagnetic fcc Ni.", "No lower state came from starting with parallel or opposed spins."]}, "run_times": {"relaxation_and_ground_state": ["The learned potential PET-OMat, first guess at the structure, which DFT may not use (5 atoms): 7 s on 4 vCPUs (Intel Xeon).", "r²SCAN single point, 11 runs: from 7 s (5 atoms, 250 k-points, light settings) to 22 s (10 atoms, 128 k-points, spin-polarised, light settings) on 4 vCPUs (AMD EPYC), summing to 2.4 min.", "r²SCAN relaxation (5 atoms, 250 k-points, 5 steps): 15 s on 4 vCPUs (AMD EPYC).", "r²SCAN single point with band energies (5 atoms, 320 k-points, bands at 168 k-points): 9 s on 4 vCPUs (AMD EPYC).", "Together these used 12 vCPU-minutes."]}}